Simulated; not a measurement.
{"formula": "MoO2", "space_group": "R3m", "property": "lattice thermal conductivity", "of": {"temperature_K": 600}, "method": {"name": "the phonons' Boltzmann equation with three-phonon, four-phonon and isotope scattering, and wave-like tunnelling between branches, on forces from r²SCAN+U+rVV10", "program": "The DFT code, phono3py 4.13 and FourPhonon 1.3, with our own scripts for the force constants", "known_error": "In our test of r²SCAN+rVV10 near 300 K on 14 crystals of layers or chains, and none of molecules, it was typically a factor of 1.4 from the measured value, and mostly too high."}, "notes": ["The conductivity is a mean over directions, for the perfect lattice as it is at 0 K, whether or not that survives to this temperature.", "The force constants were fitted to the forces in 128 randomly displaced supercells, with Born charges found by perturbation theory with r²SCAN+U.", "Across weak bonds the value is the least sure: in three layered crystals, other random supercells moved it by 11 to 24%, and the ratio of the best direction to the worst by up to 37%.", "The strongest bonds set the cubic forces' share, which says little of a loosely held atom.", "The carriers' medians are weighted by the heat that each mode carries, and that of the free path needn't be the product of the other two. These medians follow whichever modes still carry the heat, so more scattering can raise them.", "The carriers' speed along a direction is only its part that way, and the figures that name no direction are of the mean.", "Branches are counted from the lowest at each wavevector.", "The phonons' mesh has 6,615 wavevectors, and a listed mode's share of the heat is that of all its equivalent wavevectors together. The modes nearest Γ also stand for the longer waves that the mesh misses, so their shares, and those of the lowest frequencies, depend on the mesh.", "The grains' walls are taken to scatter every phonon. The values by axis within one grain include tunnelling.", "An element's sites are numbered in the order in which the structure lists them.", "Wavevectors q are in the reciprocal axes of the conventional cell.", "The remaining notes are on the crystal's structure and ground state.", "In our tests on oxides, the gap in r²SCAN with a U missed measured ones by 0.5 eV on average, and was about as often too wide as too narrow."], "values": {"conductivity_W_per_m_K": 59, "conductivity_by_axis_W_per_m_K": {"a": 87, "b": 87, "c": 2.3}, "isotopically_pure_conductivity_W_per_m_K": 63, "conductivity_in_100_nm_grains_W_per_m_K": 32, "conductivity_by_axis_within_one_100_nm_grain_W_per_m_K": {"a": 47, "b": 47, "c": 1.2}, "frequency_below_which_heat_is_carried_in_100_nm_grains_cm-1": {"50%": 169, "90%": 307}, "percent_of_heat_by_the_lowest_three_branches_in_100_nm_grains": 96, "lattice_thermal_diffusivity_mm2_per_s": 18, "isochoric_heat_capacity_MJ_per_m3_K": 3.32, "heat_carriers": {"median_free_path_nm": 53, "median_speed_km_per_s": 4.9, "median_lifetime_ps": 8.9, "percent_of_heat_capacity_that_carries_half_the_heat": 3.2}, "heat_carriers_along_the_best_direction": {"median_speed_km_per_s": 4.3, "median_lifetime_ps": 8.7, "percent_of_heat_capacity_that_carries_half_the_heat": 1.9}, "heat_carriers_along_the_worst_direction": {"median_speed_km_per_s": 1.8, "median_lifetime_ps": 17, "percent_of_heat_capacity_that_carries_half_the_heat": 0.16}, "frequency_below_which_heat_is_carried_cm-1": {"50%": 117, "90%": 279}, "percent_of_heat_by_frequency_cm-1": {"0 to 100": 39, "100 to 150": 21, "150 to 200": 13, "200 to 250": 11, "250 to 300": 8, "300 to 350": 4, "over 350": 3}, "percent_of_heat_by_branch": {"1": 21, "2": 31, "3": 46, "4": 0, "5": 0, "6": 0, "7 to 9": 2}, "modes_that_carry_the_most_heat": [{"branch": 3, "at": "q = (1/21, 0, 0)", "equivalent_wavevectors": 6, "frequency_cm-1": 58, "speed_km_per_s": 8.8, "lifetime_ps": 120, "percent_of_heat": 4.4}, {"branch": 3, "at": "q = (0, 1/21, 1/5)", "equivalent_wavevectors": 6, "frequency_cm-1": 58, "speed_km_per_s": 8.8, "lifetime_ps": 110, "percent_of_heat": 3.4}, {"branch": 3, "at": "q = (1/21, 0, 1/5)", "equivalent_wavevectors": 6, "frequency_cm-1": 59, "speed_km_per_s": 8.8, "lifetime_ps": 92, "percent_of_heat": 2.8}, {"branch": 3, "at": "q = (0, 1/21, 2/5)", "equivalent_wavevectors": 6, "frequency_cm-1": 58, "speed_km_per_s": 8.7, "lifetime_ps": 78, "percent_of_heat": 1.8}, {"branch": 3, "at": "q = (1/21, 0, 2/5)", "equivalent_wavevectors": 6, "frequency_cm-1": 60, "speed_km_per_s": 8.7, "lifetime_ps": 61, "percent_of_heat": 1.4}, {"branch": 3, "at": "q = (1/21, 1/21, 1/5)", "equivalent_wavevectors": 12, "frequency_cm-1": 100, "speed_km_per_s": 8.6, "lifetime_ps": 29, "percent_of_heat": 1.3}, {"branch": 3, "at": "q = (1/21, 1/21, 2/5)", "equivalent_wavevectors": 12, "frequency_cm-1": 101, "speed_km_per_s": 8.5, "lifetime_ps": 25, "percent_of_heat": 1.0}, {"branch": 3, "at": "q = (0, 1/21, 3/5)", "equivalent_wavevectors": 6, "frequency_cm-1": 60, "speed_km_per_s": 8.4, "lifetime_ps": 49, "percent_of_heat": 0.9}], "heat_capacity_weighted_anharmonic_linewidth_percent_of_frequency": 0.94, "cubic_forces_at_classical_thermal_displacements_percent_of_harmonic": 14, "four_phonon_percent_of_heat_carrying_phonons_scattering": 4, "tunnelling_percent_of_conductivity": 0}, "structure": {"cell": {"a": 2.807, "c": 14.768}, "sites": [["Mo", "3a", 0, 0, 0], ["O", "3a", 0, 0, 0.2512], ["O", "3a", 0, 0, 0.4155]], "relaxed_in": "r²SCAN+U+rVV10 (U = 2.7 eV on Mo)", "starting_structure": "a calculated one from the Open Quantum Materials Database"}, "ground_state": {"method": "r²SCAN+U+rVV10", "program": "dft", "energy_above_hull_meV_per_atom": 299, "magnetic_order": "none"}, "notes_on_the_results": {"notes": ["The conductivity would be 5% higher without four-phonon scattering, and 22% lower in the relaxation-time approximation.", "Our own correction for the longest sound waves, which phono3py's mesh samples poorly, gives 6% of the conductivity.", "By the fitted force constants, the lowest optical mode at Γ is 476 cm⁻¹, moving the atoms mostly perpendicular to c, with 100% of its kinetic energy on O (51% on O2 and 49% on O1); and the lowest mode of the waves that double the cell, at q = (0, 0, 3/2), is 33 cm⁻¹, moving the atoms mostly perpendicular to c, with 76% of its kinetic energy on Mo and 24% on O (12% on O1 and 12% on O2). Under 40 cm⁻¹ the fit can be off by tens of cm⁻¹, and can hide a weak instability. A mode can be low because its atoms are heavy, so these shares needn't show which atom is held most loosely.", "A separate calculation of its harmonic spectrum, by frozen waves, found no imaginary mode at its own wavevectors.", "The remaining notes are on the crystal's structure and ground state.", "The crystal lies 299 meV per atom above another structure of this formula, one from the Materials Project in space group P4_2/mnm."]}, "run_times": {"this_property": ["Drawing of randomly displaced supercells: 1 s on 4 vCPUs (AMD EPYC).", "r²SCAN+U+rVV10 single point, 40 runs: from 7 s (30 atoms, 24 k-points) to 16 s (30 atoms, 48 k-points) on 16 vCPUs (AMD EPYC), summing to 5.9 min.", "r²SCAN+U+rVV10 single point, 92 runs: from 9 s (18 atoms, 3×3×3 k-mesh) to 24 s (30 atoms, 18 k-points) on 4 vCPUs (AMD EPYC), summing to 26 min.", "r²SCAN+U DFPT permittivity and Born charges with their ground state (3 atoms, 500 k-points, further k-points of its own for the field's response): 13 s on 4 vCPUs (AMD EPYC).", "phono3py and FourPhonon, phonon Boltzmann transport with three-phonon scattering and randomly sampled four-phonon processes, after a fit of force constants to given forces (3 atoms, 6,615 three-phonon q-points): 6.5 min on 16 vCPUs (AMD EPYC).", "Together these used 5.1 vCPU-hours."]}}